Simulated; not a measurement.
{"formula": "CuMnWO6", "space_group": "P4_2nm", "property": "altermagnetism and spin splitting", "method": {"name": "r²SCAN+U (U = 3 eV on Cu, 1.7 eV on Mn and 3 eV on W)", "program": "dft", "known_error": "Its classing of a given order agreed with a second analysis for all 137 antiferromagnets in our tests, so it is as sure as the calculated order and structure."}, "notes": ["In the calculated order, spins are parallel out to 2.87 Å, and opposed in half of the Cu–Mn pairs at 3.59 Å and in all of the Cu–Cu pairs at 4.62 Å. The real crystal's pattern can be another.", "The values leave out spin–orbit coupling.", "The remaining notes are on the crystal's structure and ground state.", "In our tests on ten oxides and oxychlorides of divalent Cu, the gap in r²SCAN with a U missed measured ones by 0.4 eV on average, and was from 1.0 too narrow to 0.4 too wide.", "r²SCAN+U can choose the wrong magnetic order, or give one to a crystal that really has none.", "Where Cu is beyond divalent, the gap and the moments can be false: r²SCAN with a U gave both to LaCuO₃, whose films are paramagnetic metals (Wang et al., arXiv:2504.07369, 2025)."], "structure": {"cell": {"a": 4.615, "c": 8.72}, "sites": [["Cu", "2a", 0, 0, 0], ["Mn", "2a", 0, 0, 0.3292], ["W", "2a", 0, 0, 0.6666], ["O", "4c", 0.1815, 0.1815, 0.4949], ["O", "4c", 0.2016, 0.2016, 0.1711], ["O", "4c", 0.2076, 0.2076, 0.8193]], "relaxed_in": "r²SCAN+U (U = 3 eV on Cu, 1.7 eV on Mn and 3 eV on W)", "starting_structure": "a calculated one from the Alexandria database"}, "values": {"is_altermagnet": false, "largest_spin_moment_within_a_sphere_μB": 2.56, "best_other_order_less_best_altermagnet_meV_per_magnetic_atom": -5.6}, "ground_state": {"method": "r²SCAN+U", "program": "dft", "energy_above_hull_meV_per_atom": 62, "magnetic_order": "antiferromagnetic"}, "notes_on_the_results": {"notes": ["It isn't an altermagnet, since a translation takes one spin's atoms to the other's, which makes the two spins' bands the same at every k-point. Of the orders that were searched, the best altermagnet lies 5.6 meV per Cu or Mn atom higher. That compares the best order of each sort on the structure and k-points of the search's rougher runs, and so leaves out what each gains by relaxing."]}}